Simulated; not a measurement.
{"material": "Mo(110) on ZrN(001) (rock salt structure)", "family": "metal films on conducting carbides and nitrides", "design": {"metal": "Mo(110)", "substrate": "ZrN(001)"}, "interface": "Mo(110) on ZrN(001) (rock salt structure)", "metal_structure": "bcc", "model": "A clean film on a clean face, at 0 K. It is strained to a common cell with at least six of its atoms to a layer, and never to a smaller one or a multiple of that, even where the two lattices match, so it usually meets the face at many different sites. The work of adhesion is the work to part them, or twice the metal's surface energy if that is less. The contact angle follows from it by the Young–Dupré equation.", "method": "r²SCAN+rVV10 with PAW at 450 eV, in the DFT code. The learned potential PET-MAD searched for the face's reconstruction and the film's placing, and DFT relaxed the lowest that it found, with the ceramic's lower half held and the film's outer layers rigid. There is no dipole correction. Each material's crystal and surface energy, and an insulator's band edges, were calculated once beforehand, and aren't among this design's timed runs.", "check_against_measurements": {"summary": "The work of adhesion was compared with published wetting, mostly read at second hand (Samsonov 1980, Xiao 1996, Nicholas 1998, Frage 2002, and others). Nearly all is of liquid drops, whose works were divided by 0.78, the median ratio of the liquids' measured tensions to the calculated surface energies. Only six pairs on these crystals were scored, too few for a verdict. Changes between Ag, Cu, Co and Ni on TiN were 0.89 J/m² off, against 1.68 for predicting none. The one change of substrate was 2.7 J/m² off, against a single doubtful angle for Co on ZrN, so the least change is supported only for a change of metal. On TiN and TiC, Ag, Cu, Co and Sn came out 0.5 to 1.2 J/m² too high. Pairs that reacted in the laboratory or were disputed were left out, though some are allowed here, such as Co on TiC. The angle was not scored, and the height is unchecked. Those six are all on the rock salt structure. Two that were found later, Cu on Mo₂C and Ag on Ti₂SnC, were missed by 0.1 and 0.2 J/m². The second was calculated to wet fully, so its value is just twice silver's surface energy. The other structures are unchecked, as are films of Sb, Bi and compounds.", "properties": {"work of adhesion": {"bar": "missed, with an error in a change of 1.30 J/m² where at most 0.45 was allowed, on 4 independent changes where 8 were needed", "least_change_taken_as_resolved": "1.5 J/m²"}}}, "work_of_adhesion_J_per_m2": 3.27, "work_to_part_J_per_m2": 3.27, "work_to_part_before_sides_relax_J_per_m2": 4.46, "work_to_part_by_PET_MAD_J_per_m2": 2.33, "given_back_as_sides_relax_J_per_m2": {"film": 0.61, "ceramic": 0.59}, "contact_angle_degrees": 92, "metal_surface_energy_J_per_m2": 3.37, "ceramic_surface_energy_mean_of_both_faces_J_per_m2": 1.92, "first_layer_above_highest_ceramic_atom_angstrom": 2.3, "first_layer_to_nearest_ceramic_atom": {"Mo–Zr": {"least_angstrom": 2.67, "mean_angstrom": 2.85, "film_atoms": 6, "film_atoms_near_the_least": 5, "near_means_within_angstrom": 0.35}, "Mo–N": {"least_angstrom": 2.27, "mean_angstrom": 2.9, "film_atoms": 6, "film_atoms_near_the_least": 3, "near_means_within_angstrom": 0.35}}, "in_the_top_angstrom_of_a_cell_of_the_bare_face": "1 N and 1 Zr", "area_angstrom2": 41.9, "film_principal_strains": [0.0296, -0.0293], "angle_as_laid_between_film_shortest_in_plane_bond_and_face_shortest_repeat_degrees": 11.3, "k_mesh": [6, 3, 1], "structure_relaxed_by_PET_MAD": {"cell_angstrom": [[3.237, 3.237, 0.0], [-6.473, 6.473, 0.0], [0.0, 0.0, 27.202]], "elements": ["Zr", "Zr", "Zr", "Zr", "N", "N", "N", "N", "Zr", "Zr", "Zr", "Zr", "N", "N", "N", "N", "Zr", "Zr", "Zr", "Zr", "N", "N", "N", "N", "Zr", "Zr", "Zr", "Zr", "N", "N", "N", "N", "Mo", "Mo", "Mo", "Mo", "Mo", "Mo", "Mo", "Mo", "Mo", "Mo", "Mo", "Mo", "Mo", "Mo", "Mo", "Mo", "Mo", "Mo", "Mo", "Mo", "Mo", "Mo", "Mo", "Mo"], "positions_angstrom": [[-1.618, 4.854, 5.649], [-1.618, 8.091, 5.649], [1.618, 1.618, 5.649], [1.618, 4.854, 5.649], [-3.236, 6.472, 5.5], [-3.236, 9.709, 5.5], [0.0, 3.236, 5.5], [0.0, 6.472, 5.5], [-3.236, 3.236, 7.828], [-3.236, 6.473, 7.828], [0.0, 0.0, 7.828], [-0.0, 3.236, 7.828], [-1.618, 4.855, 7.828], [-4.855, 4.855, 7.828], [1.618, 1.618, 7.828], [-1.618, 1.618, 7.828], [-1.63, 4.867, 10.11], [-4.853, 4.855, 10.14], [1.632, 1.606, 10.11], [-1.618, 1.618, 10.089], [-3.232, 6.473, 10.226], [0.004, 0.0, 10.191], [0.004, 3.236, 10.165], [-3.233, 3.236, 10.191], [0.026, 6.452, 12.505], [-3.232, 6.471, 12.688], [3.219, 3.258, 12.503], [0.005, 3.235, 12.448], [-1.599, 4.839, 12.418], [-4.85, 4.852, 12.311], [-4.863, 8.104, 12.415], [-1.612, 1.617, 12.391], [-5.274, 8.52, 14.8], [-4.851, 11.329, 14.672], [-7.665, 10.912, 14.793], [-7.081, 13.565, 15.179], [-9.704, 12.952, 15.41], [-2.617, 9.1, 15.178], [-4.355, 7.603, 17.316], [-3.79, 10.275, 17.112], [-6.465, 9.712, 17.004], [-5.904, 12.387, 17.109], [-8.576, 11.822, 17.315], [-8.082, 14.568, 17.374], [-5.387, 8.629, 19.479], [-4.847, 11.326, 19.479], [-7.544, 10.787, 19.479], [-7.005, 13.484, 19.479], [-9.702, 12.945, 19.479], [-2.69, 9.169, 19.479], [-4.308, 7.55, 21.702], [-3.768, 10.248, 21.702], [-6.466, 9.708, 21.702], [-5.926, 12.405, 21.702], [-8.623, 11.866, 21.702], [-8.084, 14.563, 21.702]]}, "structure_relaxed_by_DFT": {"cell_angstrom": [[3.237, 3.237, 0.0], [-6.473, 6.473, 0.0], [0.0, 0.0, 27.202]], "elements": ["Zr", "Zr", "Zr", "Zr", "N", "N", "N", "N", "Zr", "Zr", "Zr", "Zr", "N", "N", "N", "N", "Zr", "Zr", "Zr", "Zr", "N", "N", "N", "N", "Zr", "Zr", "Zr", "Zr", "N", "N", "N", "N", "Mo", "Mo", "Mo", "Mo", "Mo", "Mo", "Mo", "Mo", "Mo", "Mo", "Mo", "Mo", "Mo", "Mo", "Mo", "Mo", "Mo", "Mo", "Mo", "Mo", "Mo", "Mo", "Mo", "Mo"], "positions_angstrom": [[-1.618, 4.854, 5.649], [-1.618, 8.091, 5.649], [1.618, 1.618, 5.649], [1.618, 4.854, 5.649], [-3.236, 6.472, 5.5], [-3.236, 9.709, 5.5], [0.0, 3.236, 5.5], [0.0, 6.472, 5.5], [-3.236, 3.236, 7.828], [-3.236, 6.473, 7.828], [0.0, 0.0, 7.828], [0.0, 3.236, 7.828], [-1.618, 4.855, 7.828], [-4.855, 4.855, 7.828], [1.618, 1.618, 7.828], [-1.618, 1.618, 7.828], [-1.632, 4.869, 10.122], [-4.854, 4.855, 10.138], [1.633, 1.604, 10.122], [-1.617, 1.619, 10.109], [-3.236, 6.473, 10.192], [0.002, -0.001, 10.176], [0.001, 3.237, 10.156], [-3.237, 3.238, 10.176], [0.018, 6.458, 12.495], [-3.235, 6.473, 12.666], [3.222, 3.253, 12.495], [0.002, 3.237, 12.448], [-1.599, 4.838, 12.362], [-4.854, 4.855, 12.273], [-4.871, 8.109, 12.361], [-1.617, 1.619, 12.365], [-5.288, 8.528, 14.781], [-4.853, 11.329, 14.635], [-7.654, 10.894, 14.78], [-7.068, 13.544, 15.128], [-9.707, 12.948, 15.339], [-2.638, 9.114, 15.128], [-4.349, 7.59, 17.257], [-3.787, 10.264, 17.104], [-6.471, 9.711, 17.006], [-5.917, 12.394, 17.104], [-8.592, 11.832, 17.257], [-8.089, 14.566, 17.301], [-5.392, 8.632, 19.408], [-4.852, 11.329, 19.408], [-7.549, 10.79, 19.408], [-7.01, 13.487, 19.408], [-9.707, 12.948, 19.408], [-2.694, 9.172, 19.408], [-4.313, 7.553, 21.631], [-3.773, 10.25, 21.631], [-6.47, 9.711, 21.631], [-5.931, 12.408, 21.631], [-8.628, 11.869, 21.631], [-8.089, 14.566, 21.631]]}, "notes_on_the_results": {"warnings": ["The ceramic's top, from which the height is taken, is at its highest Zr, and 0.21 Å above the bare face's. Of the atoms in its outer 1 Å, 4 of 4 Zr have risen by 0.14 to 0.36 Å and 1 of 4 N has sunk by 0.18 Å. The rest have kept their heights within 0.1 Å."]}, "run_times": ["search of a film's placings with PET-MAD (56 atoms): 34 s on 16 vCPUs (AMD EPYC).", "r²SCAN+rVV10 relaxation of a slab, 5 runs (24 to 56 atoms): 46 to 142 s each on 16 vCPUs (AMD EPYC, Intel Xeon)."]}